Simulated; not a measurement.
{"formula": "TlCaTiBr6", "space_group": "C2/c", "property": "relaxed structure and formation energy", "method": {"name": "r²SCAN+U+rVV10 (U = 1.4 eV on Ti)", "program": "our DFT code", "known_error": "On oxides and halides with a U in our tests, it missed measured formation enthalpies by 0.03 eV per atom and volumes by 2% on average. Its competing phases and elements may have used any of our builds. Put on one zero, their energies agreed within 0.13 meV per atom in nine of ten, but about one magnetic run in fifty ended in another state."}, "notes": ["A learned potential took the relaxation's first steps, and DFT finished it. No distortion of lower symmetry was looked for, except any that an order of spins or orbitals brings, so the crystal may be unstable against one.", "The values with spin–orbit coupling rest on a further run, with no atom moved and the spins started along c. All the others leave it out. In our tests on six compounds, our DFT code and VASP differed by 0.01 eV per atom on average in the coupling's effect on the formation energy.", "The hull is built from a list of measured and predicted phases of these elements, in the same method. Most of those were relaxed by a learned potential and then loosely by DFT, which in a few left the potential's cell as it was.", "The energies of the metals with a U, and of O₂, F₂ and Cl₂, each have a shift that is fitted to measured formation enthalpies.", "A label such as Br1 counts that element's sites, in the structure's order.", "The formation energy is relative to hcp Tl, fcc Ca, Ti's fitted energy and solid Br₂.", "Our list of phases has no other structure of this formula, so none was compared.", "In our tests on five chlorides and bromides, the gap in r²SCAN with a U was up to 1.5 eV too narrow.", "r²SCAN+U+rVV10 can choose the wrong magnetic order, or give one to a crystal that really has none.", "A U can give moments to a compound with one d electron that really has none, as it does the metal SrVO₃, and VO₂, whose ions really pair.", "With a U, an order of the d orbitals can distort a crystal far more than it really does."], "caution": "Some of these results are doubtful; see the notes after them.", "values": {"formation_energy_eV_per_atom": -1.588, "energy_above_hull_meV_per_atom": 40, "band_gap_eV": 1.59, "gap_is_direct": false, "least_direct_gap_eV": 1.62, "density_g_per_cm3": 4.25, "volume_Å3_per_atom": 33.52, "magnetic_order": "ferromagnetic", "kind_of_order_is_decided_in_this_method": false, "net_moment_μB_per_formula_unit": 1.0, "formation_energy_with_spin_orbit_eV_per_atom": -1.566, "band_gap_with_spin_orbit_eV": 1.57, "dimensions_of_bonding": 3, "is_polar": false, "nearest_neighbours_Å": {"Ti–Br": 2.59, "Ca–Br": 2.86, "Tl–Br": 3.24}, "neighbours": {"Tl": "6 Br (4 at 3.24 and 2 at 3.25 Å) [TlBr₆ octahedron]", "Ca": "6 Br (2 at 2.86, 2 at 2.87 and 2 at 2.89 Å) [CaBr₆ octahedron, angles 77 to 96°]", "Ti": "6 Br (2 at 2.59, 2 at 2.61 and 2 at 2.62 Å) [TiBr₆ octahedron, angles 87 to 98°]", "Br1": "1 Ti at 2.61 Å, 1 Ca at 2.87 Å and 1 Tl at 3.24 Å", "Br2": "1 Ti at 2.59 Å, 1 Ca at 2.89 Å and 1 Tl at 3.25 Å", "Br3": "1 Ti at 2.62 Å, 1 Ca at 2.86 Å and 1 Tl at 3.24 Å"}, "lowest_mixture_of_other_formulas": [{"formula": "TlCaBr3", "space_group": "Cmcm", "share_of_atoms": 0.556, "formation_energy_eV_per_atom": -1.785, "structure_is_from": "the Materials Project"}, {"formula": "TiBr3", "space_group": "P-1", "share_of_atoms": 0.444, "formation_energy_eV_per_atom": -1.432, "structure_is_from": "the Materials Project"}], "energy_above_that_mixture_meV_per_atom": 40}, "structure": {"cell": {"a": 7.184, "b": 12.33, "c": 13.624, "beta": 90.44}, "sites": [["Tl", "4a", 0, 0, 0], ["Ca", "4e", 0, 0.3326, 0.25], ["Ti", "4e", 0, 0.6683, 0.25], ["Br", "8f", 0.1294, 0.4857, 0.8633], ["Br", "8f", 0.1657, 0.1935, 0.8638], ["Br", "8f", 0.2064, 0.1774, 0.363]], "relaxed_in": "r²SCAN+U+rVV10 (U = 1.4 eV on Ti)", "before_relaxation": {"source": "a calculated one from the Alexandria database", "space_group": "P-31c", "cell": {"a": 7.211, "c": 14.333}, "sites": [["Tl", "2b", 0, 0, 0], ["Ca", "2c", "1/3", "2/3", 0.25], ["Ti", "2d", "2/3", "1/3", 0.25], ["Br", "12i", 0.0313, 0.3835, 0.643]]}}, "notes_on_the_results": {"notes": ["The crystal's relaxation began in space group P-31c with 18 atoms in the primitive cell, and didn't keep that symmetry.", "Through its 6 Br, Tl shares corners with 6 Ca and 6 Ti. Through its 6 Br, Ca shares edges with 3 Ti, and corners with 6 Tl. Through its 6 Br, Ti shares edges with 3 Ca, and corners with 6 Tl.", "The magnetic order is undecided, since the lowest states are too close to rank with confidence. The spins lie 7.1 Å or more apart and hardly couple, so they would be paramagnetic at all but the lowest temperatures.", "The gap depends on the order: in r²SCAN+U+rVV10 and on the same k-points, another state, with opposed spins and no net moment, has a gap that is 0.11 eV wider.", "Occupations of the d shells' natural orbitals, out of 1 for each spin, with U = 1.4 eV on Ti: Ti, majority 0.99, 0.29, 0.25, 0.10 × 2 and minority 0.24, 0.23, 0.09, 0.08, 0.06.", "The electrons with a U may settle in several states, and this is the lowest that a search found in this cell. The orbitals with a U have less symmetry than the starting structure, and the atoms were free to follow.", "The band gap is indirect, from the zone-boundary point k = (0.5, 0.5, 0) to the zone-boundary point k = (0, 1, 0). Both edges of the gap belong to the majority spin. The least direct gap within one spin lies at the zone-boundary point k = (0, 1, 0). Here k is in the reciprocal axes of the conventional cell."]}, "run_times": {"relaxation_and_ground_state": ["The learned potential PET-MAD, first guess at the structure, which DFT may not use (18 atoms): 11 s on 4 vCPUs (AMD EPYC).", "Our DFT code, r²SCAN+U+rVV10 single point (18 atoms, 32 k-points, spin-polarised): 33 s on 16 vCPUs (Intel Xeon).", "Our DFT code, r²SCAN+U+rVV10 search for the lowest filling of the orbitals, 3 runs (18 atoms, 4 k-points, spin-polarised, light settings): 24 s to 20 min each on 4 vCPUs (Intel Xeon), summing to 33 min.", "Our DFT code, r²SCAN+U+rVV10 single point, 17 runs (spin-polarised): from 7 s (18 atoms, 16 k-points, light settings) to 35 s (18 atoms, 16 k-points) on 16 vCPUs (Intel Xeon), summing to 5.4 min.", "Our DFT code, r²SCAN+U+rVV10 single point, 5 runs (18 atoms, light settings): from 10 s (12 k-points) to 36 s (8 k-points, spin-polarised) on 4 vCPUs (Intel Xeon), summing to 99 s.", "Our DFT code, r²SCAN+U+rVV10 relaxation, 5 runs (18 atoms, spin-polarised): from 15 s (16 k-points, 2 steps) to 5.0 min (16 k-points, 15 steps) on 16 vCPUs (Intel Xeon), summing to 7.3 min.", "Our DFT code, r²SCAN+U+rVV10 single point with band energies, 3 runs (18 atoms, spin-polarised): from 20 s (12 k-points, bands at 13 k-points) to 59 s (75 k-points, bands at 57 k-points) on 16 vCPUs (Intel Xeon), summing to 1.9 min.", "Our DFT code, r²SCAN+U+rVV10+SOC single point with band energies (18 atoms, 12 k-points, bands at 13 k-points): 39 s on 16 vCPUs (Intel Xeon).", "Together these used 6.5 vCPU-hours."]}}